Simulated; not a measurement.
{"formula": "BaCeO3", "space_group": "Imma", "property": "band gap", "method": {"name": "HSE06, without phonons or spin–orbit coupling, but for the values that name the coupling", "program": "dft", "known_error": "In our three tests on gaps that end in an empty f level, HSE06 without spin–orbit coupling lay 0 to 1.1 eV above the measured optical gap."}, "notes": ["The change that spin–orbit coupling makes to the gap is from HSE06 made self-consistent with it."], "structure": {"cell": {"a": 6.221, "b": 8.777, "c": 6.284}, "sites": [["Ba", "4e", 0, 0.25, 0.4902], ["Ce", "4a", 0, 0, 0], ["O", "4e", 0, 0.25, 0.9162], ["O", "8g", 0.25, 0.0472, 0.25]], "relaxed_in": "r²SCAN", "starting_structure": "a calculated one from the Materials Project"}, "values": {"band_gap_eV": 4.12, "gap_type": "direct", "valence_top_at": "Γ", "conduction_bottom_at": "Γ", "least_direct_gap_eV": 4.12, "band_gap_with_spin_orbit_eV": 3.84, "least_direct_gap_with_spin_orbit_eV": 3.84}, "measured": ["Measured on BaCeO3 (perovskite, Pnma): band gap 3.2 eV.", "Measured on BaCeO3 (Pnma): band gap 4.1 eV (optical absorption).", "Measured on BaCeO3 (Pnma): optical gap 3.1 eV (powder, onset of absorption edge, air-annealed, optical transmission)."], "ground_state": {"method": "r²SCAN", "program": "dft", "energy_above_hull_meV_per_atom": 0, "band_gap_eV": 2.5, "magnetic_order": "none"}, "run_times": {"this_property": ["HSE06 single point (10 atoms, 4×4×4 k-mesh): 22 s on 16 vCPUs (AMD EPYC).", "r²SCAN+SOC single point with band energies (10 atoms, 48 k-points, with a search for the band edges over many further k-points): 50 s on 16 vCPUs (AMD EPYC).", "HSE06+SOC single point (10 atoms, 4×4×4 k-mesh): 5.2 min on 16 vCPUs (Intel Xeon).", "Together these used 1.7 vCPU-hours."]}}